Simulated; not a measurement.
{"formula": "TiCuAu", "space_group": "I4mm", "property": "magnetic ground state among collinear orders", "method": {"name": "r²SCAN", "program": "dft", "known_error": "On metals with no moment on V to Ni or in an f shell in our tests, it told rightly whether a magnet has a net moment or is an antiferromagnet in 4 of 7, gave moments to 7 of 18 that have no magnetic order, and made weak magnets' moments several times too large. Its competing phases and elements may have used any of our builds. Put on one zero, their energies agreed within 0.13 meV per atom in nine of ten, but about one magnetic run in fifty ended in another state."}, "notes": ["The moments are spins alone, and a site's is that within a sphere whose radius is about 0.4 of its atom's shortest bond.", "The values with spin–orbit coupling rest on a further run, with no atom moved and the spins started along c. All the others leave it out.", "r²SCAN can give a metal moments that are too large, or that the real one lacks, and can choose the wrong order."], "caution": "Some of these results are doubtful; see the notes after them.", "structure": {"cell": {"a": 3.29, "c": 8.341}, "sites": [["Ti", "2a", 0, 0, 0], ["Cu", "2a", 0, 0, 0.3389], ["Au", "2a", 0, 0, 0.6751]], "relaxed_in": "r²SCAN", "starting_structure": "a calculated one from the Alexandria database"}, "values": {"magnetic_order": "antiferromagnetic", "kind_of_order_is_decided_in_this_method": true, "net_moment_μB_per_formula_unit": 0.0, "site_moments_μB": {"Ti": [0.58, -0.58], "Cu": [0.03, -0.03], "Au": [0.03, -0.03]}, "with_spin_orbit": {"sizes_of_spin_moments_μB": {"Ti": 0.56}}, "without_it_on_the_same_k_points": {"sizes_of_spin_moments_μB": {"Ti": 0.58}}, "list_of_orders": [{"order": "the ground state's order (spins opposed in none of the Ti–Ti pairs at 3.29 Å and all at 4.78 Å)", "energy_meV_per_magnetic_atom": -15.6}, {"order": "parallel spins (0.4 μB on Ti)", "energy_meV_per_magnetic_atom": 0}, {"order": "spins opposed in half of the Ti–Ti pairs at 3.29 Å and 3/4 at 4.78 Å (0.4 μB on Ti)", "energy_meV_per_magnetic_atom": 22}, {"order": "spins opposed in half of the Ti–Ti pairs at 3.29 Å and half at 4.78 Å (0.4 μB on Ti)", "energy_meV_per_magnetic_atom": 22}]}, "ground_state": {"method": "r²SCAN", "program": "dft", "energy_above_hull_meV_per_atom": 0}, "notes_on_the_results": {"notes": ["By their coarse meshes of k-points, the list's energies can be several meV off.", "Spins are parallel out to 4.65 Å, and opposed in all of the Ti–Ti pairs at 4.78 Å and in none at 6.58 Å. The spins form alternating (001) layers, 4.2 Å apart.", "This is the lowest state found from seven collinear starts. The list's distances and energies, per Ti, are from rougher runs with fewer k-points, on the structure relaxed from parallel spins. With the full k-points, and relaxed only where that promised a gain, this state lies 14.6 meV per Ti below parallel spins. Relaxing this order promised next to no gain, so its structure is the one to which the parallel start relaxed. The list leaves out further states, from +26 up."]}}